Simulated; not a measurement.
{"film": "amorphous WO₃", "gas": "H₂", "method": "Plane-wave PAW DFT in VASP 6.6.1, at Γ, in fixed periodic cells with one neutral molecule or atom of the gas. The learned potential PET-MAD-S 1.6, with D3, proposed the sites and paths, and chose the optimiser's steps. Any structure here was then relaxed on r²SCAN+rVV10's own forces, with a cutoff of 400 eV and VASP's standard PAW datasets for most non-metals. Those settings also gave the vibrations, and leave multiple bonds such as N₂'s about 1% too long. Energies are single points at those structures, with more accurate datasets and a cutoff of 600 eV, in r²SCAN+rVV10, rev-vdW-DF2, PBE0-D3(BJ) and r²SCAN. The last lacks long-range dispersion, and any of them may prefer another site or path than the first's. Spin is assumed to be absent. Energies have no zero-point or thermal term, unless they say so.", "cells": "The film is modelled by 6 periodic cells, with no surface, which were chosen from 7 for a low energy and a wide gap. First the learned potential PET-MAD-S 1.6 quenched them from the melt at a median of about 70 K/ps, with springs to keep hot anions from pairing. r²SCAN, in an earlier build of our DFT code, then aged each by keeping whichever of over 100 local disturbances lowered it, and r²SCAN+rVV10 relaxed it to zero stress. The cells that are wide enough to use are open ones, with large voids and many terminal O. This case tried 3 of them, with their atoms relaxed again in VASP.", "check_against_measurements": "This case has no verdict of its own. r²SCAN+rVV10's medians, with zero-point energy, were compared with measurements by marks that were set beforehand. Plain, melt-quenched amorphous SiO₂ passes, against silica glass. For He, Ne, H₂, O₂, Ar and N₂ the barriers to diffusion are off by 0.11 eV (14%) on average, and the permeabilities, at 200 to 1,000 °C, by a factor of 5. With Kr too, the permeabilities' activation energies are off by 0.16 eV (19%). Ar's barriers are too high, and O₂'s and N₂'s too low. SiO₂ of ordinary density that was built by bond switching is too open: its permeabilities are about 30 times too high, and their activation energies just miss their mark of 25%. A looser set of four barriers to diffusion, whose real films may differ from these cells, is off by 44%, and misses its mark of 35%. He's in amorphous ZrSiO₄ is within 1%, and water's is too low by under 10% in SiO₂ and by about a quarter in porous SiCOH, but H₂'s in hydrogenated carbon is six times too high. Against membranes that probably have pores or defects, with no mark, the activation energies of He and H₂ in SiC:H are six to eight times too high, and in the most methylated SiCOH, He's is about 20% too high and CO₂'s a third of the measured one. So a deposited film may pass a gas far more easily than these cells do.", "known_errors": "These are of the barrier to permeation in r²SCAN+rVV10, with percentages of the values' mean size. A case's cells scatter by 0.42 eV (37%) on average, as a standard deviation, so a median of five is itself rough. In cells of 22 films, nearly all of light elements, eight k-points or single points in a second code (our DFT code) each moved it by under 0.01 eV (under 1%) on average. Relaxing at the final settings moved it by 0.02 eV (1%), mostly through one cell that fell by a fifth. In the learned potential, eight copies of the cell with one molecule lowered it by 0.04 eV (3%) on average, and by up to 0.12 eV, in the 20 that converged. A harder search from another seed gave the same value, to 0.03 eV, in 24 of 28 cells, a lower one in two, a higher one in one, and no path in one. ", "film_alone": {"atoms_in_a_cell": {"O": 81, "W": 27}, "density_g_per_cm3": 4.88, "median_gap_at_Γ_eV": {"r²SCAN+rVV10": 2.69, "rev-vdW-DF2": 2.37, "PBE0-D3(BJ)": 4.42, "r²SCAN": 2.69}}, "definitions": "A cell's path is the lowest that was found on which the gas can go on without end, in any one direction, through the periodic film. A window is a narrow place between two voids, and a top is a maximum of the energy along a path. The barrier to permeation is the highest top's energy minus the free gas's, and is negative where the whole path lies below that. The barrier to diffusion is that top's energy minus the cell's lowest site's, for a gas that has come to equilibrium among the sites. The gas has to stay whole, with no new covalent bond, though it may bind to a metal's ion, and H₂O, NH₃, HF and H₂ to any cation. Nothing here includes pinholes, cracks, grain boundaries, pores wider than a cell or transport after a reaction, any of which can carry far more in a real film. The potential searched the windows, dropping any hop in which the gas reacts, and it alone shows that a path joins up. DFT converged those of its tops that could be the highest, and their rivals, and then relaxed to both sides of the highest. A ring is a loop of the film's bonds at that top. The gas is followed in straight lines from the top to the minima on both sides, and may cross the smallest ring well before or after the top, which counts only if that ring is still whole. A larger ring is also named if one was found around the gas at the top. A top's lowest vibration is taken for the one along the path, and is left out. The gas's vibrations are harmonic, with the film held. One whose force constant is negative or under 0.05 eV/Å² is listed as soft, and is raised to that wherever it's used. The film's strain energy is that of its atoms as they stand, with the gas taken away, minus the relaxed film's. Two of the film's atoms count as bonded up to 0.33 Å beyond their covalent radii's sum, but not a metal to a metal, Si or Ge, nor two cations that only share an edge. A bond is listed as broken or made only if their distance also changes by more than 0.5 Å.", "cells_with_a_value": 3, "doubts": ["Some of these results are doubtful; see the notes after them."], "median_barrier_to_permeation_eV": {"r²SCAN+rVV10": -0.05, "rev-vdW-DF2": -0.06, "PBE0-D3(BJ)": -0.07, "r²SCAN": -0.01}, "methods_with_dispersion_agree_on_that": {"on_the_sign": true, "spread_eV": 0.02}, "median_barrier_to_diffusion_eV": {"r²SCAN+rVV10": 0.08, "rev-vdW-DF2": 0.04, "PBE0-D3(BJ)": 0.07, "r²SCAN": 0.06}, "r²SCAN+rVV10's_medians_with_the_gas's_zero-point_energy_eV": {"permeation": -0.02, "diffusion": 0.04}, "rough_permeability": {"about": "By transition-state theory at each cell's highest top alone: (kT/h) × (q_top/q_gas) × exp(−E/kT) × L²/(3V) ÷ RT. E is the barrier to permeation with no zero-point energy, L the path's repeat and V the cell's volume. q_top is the partition function of the gas's vibrations there, less the lowest, and q_gas the free ideal gas's in a unit volume, both from the bottoms of their wells. Every method takes r²SCAN+rVV10's vibrations. For a dilute gas, the flux through a film is this times the difference in pressure, divided by the thickness. It leaves out other paths and tops, tunnelling, the film's own motion and any change in the film on heating. It's therefore uncertain by a power of ten at best, and by many where the barrier is high, the film is cold or the cells differ. The barrier to diffusion is so low here that the gas would hardly hop, and this may be far too high.", "median_log10_of_mol_per_m_s_Pa": {"25 °C": {"r²SCAN+rVV10": -11.2, "rev-vdW-DF2": -11.0, "PBE0-D3(BJ)": -10.8, "r²SCAN": -11.9}, "200 °C": {"r²SCAN+rVV10": -11.2, "rev-vdW-DF2": -11.1, "PBE0-D3(BJ)": -10.9, "r²SCAN": -11.6}, "400 °C": {"r²SCAN+rVV10": -11.1, "rev-vdW-DF2": -11.0, "PBE0-D3(BJ)": -10.9, "r²SCAN": -11.4}}, "r²SCAN+rVV10's_in_each_cell": {"25 °C": [-11.2, -11.2, -11.4], "200 °C": [-11.2, -11.2, -11.2], "400 °C": [-11.1, -11.1, -11.1]}}, "by_cell": {"cell 1": {"search": "The potential tried 77 windows and relaxed 73 hops among 82 sites, in 24,377 force calls. The path repeats after 13.7 Å. DFT was run at 9 of its 11 tops, and at 7 of rival paths.", "highest_top": {"energy_above_the_free_gas_eV": {"r²SCAN+rVV10": -0.06, "rev-vdW-DF2": -0.07, "PBE0-D3(BJ)": -0.08, "r²SCAN": -0.01}, "r²SCAN+rVV10": {"it_is": "the highest of a few structures that were relaxed across the path, as no saddle converged near the proposed one", "zero-point_energy_above_the_free_gas's_eV": 0.03, "gas's_wavenumbers_per_cm": ["soft", "soft", 140, 180, 4390], "gas's_bonds_Å": [0.744], "nearest_contacts_Å": "H···O 3.07, H···O 3.15, H···O 3.49, H···O 3.77, H···W 3.78, H···O 3.91", "gas's_Bader_charge": 0.0, "from_its_centre_to_the_untouched_film's_nearest_atom_Å": 3.05, "film's_largest_move_Å": "O 0.02", "film's_strain_energy_eV": 0.0, "film's_bonds_changed": "none", "gas's_atoms_from_its_centre_Å": "H 0.23 -0.04 -0.29; H -0.23 0.04 0.29", "film's_atoms_within_4_Å_of_that_centre": "O 1.96 2.11 1.05; O -0.71 3.08 0.95; O 3.08 -0.54 1.66; W 0.89 3.62 0.78; O 0.83 -2.50 2.86"}}, "barrier_to_diffusion_eV": {"r²SCAN+rVV10": 0.07, "rev-vdW-DF2": 0.04, "PBE0-D3(BJ)": 0.06, "r²SCAN": 0.03}, "the_step_across_that_top_in_r²SCAN+rVV10": {"gas's_move_Å": 2.0, "film's_largest_move_Å": 0.0, "smallest_ring_found_that_the_gas_passes_through": "our search found none, but can miss a large one", "top_above_the_minima_on_its_two_sides,_at_the_relaxations'_settings_eV": [0.01, 0.04]}}, "cell 2": {"search": "The potential tried 75 windows and relaxed 60 hops among 71 sites, in 18,887 force calls. The path repeats after 11.4 Å. DFT was run at 7 of its 8 tops, and at 9 of rival paths.", "highest_top": {"energy_above_the_free_gas_eV": {"r²SCAN+rVV10": -0.05, "rev-vdW-DF2": -0.06, "PBE0-D3(BJ)": -0.07, "r²SCAN": -0.01}, "r²SCAN+rVV10": {"it_is": "the highest of a few structures that were relaxed across the path, as no saddle converged near the proposed one", "zero-point_energy_above_the_free_gas's_eV": 0.03, "gas's_wavenumbers_per_cm": ["soft", "soft", "soft", 120, 4390], "gas's_bonds_Å": [0.744], "nearest_contacts_Å": "H···O 3.09, H···O 3.20, H···O 3.64, H···O 3.81, H···W 3.83, H···O 4.06", "gas's_Bader_charge": 0.01, "from_its_centre_to_the_untouched_film's_nearest_atom_Å": 3.17, "film's_largest_move_Å": "O 0.06", "film's_strain_energy_eV": 0.0, "film's_bonds_changed": "none", "gas's_atoms_from_its_centre_Å": "H -0.07 -0.34 0.12; H 0.07 0.34 -0.12", "film's_atoms_within_4_Å_of_that_centre": "O -2.66 1.08 1.37; O -1.58 -1.12 2.71; O -1.02 1.60 3.30; O -1.60 -3.16 -1.60; W -2.37 0.31 3.12"}}, "barrier_to_diffusion_eV": {"r²SCAN+rVV10": 0.08, "rev-vdW-DF2": 0.04, "PBE0-D3(BJ)": 0.07, "r²SCAN": 0.06}, "the_step_across_that_top_in_r²SCAN+rVV10": {"gas's_move_Å": 2.4, "film's_largest_move_Å": 0.1, "smallest_ring_found_that_the_gas_passes_through": "our search found none, but can miss a large one", "top_above_the_minima_on_its_two_sides,_at_the_relaxations'_settings_eV": [0.03, 0.0]}}, "cell 3": {"search": "The potential tried 71 windows and relaxed 56 hops among 66 sites, in 17,358 force calls. The path repeats after 12.8 Å. DFT was run at 9 of its 9 tops, and at 7 of rival paths.", "highest_top": {"energy_above_the_free_gas_eV": {"r²SCAN+rVV10": -0.03, "rev-vdW-DF2": -0.05, "PBE0-D3(BJ)": -0.07, "r²SCAN": -0.01}, "r²SCAN+rVV10": {"it_is": "the highest of a few structures that were relaxed across the path, as no saddle converged near the proposed one", "zero-point_energy_above_the_free_gas's_eV": 0.03, "gas's_wavenumbers_per_cm": ["soft", "soft", "soft", "soft", 4400], "gas's_bonds_Å": [0.743], "nearest_contacts_Å": "H···O 3.09, H···O 3.31, H···O 3.86, H···O 3.94, H···W 3.95, H···O 4.47", "gas's_Bader_charge": 0.01, "from_its_centre_to_the_untouched_film's_nearest_atom_Å": 3.45, "film's_largest_move_Å": "O 0.03", "film's_strain_energy_eV": 0.0, "film's_bonds_changed": "none", "gas's_atoms_from_its_centre_Å": "H 0.15 0.04 0.34; H -0.15 -0.04 -0.34", "film's_atoms_within_4_Å_of_that_centre": "O 2.27 0.33 2.56; O 0.15 -1.34 3.35; O 2.91 -2.61 -0.14"}}, "barrier_to_diffusion_eV": {"r²SCAN+rVV10": 0.12, "rev-vdW-DF2": 0.09, "PBE0-D3(BJ)": 0.13, "r²SCAN": 0.07}, "the_step_across_that_top_in_r²SCAN+rVV10": {"gas's_move_Å": 2.2, "film's_largest_move_Å": 0.0, "smallest_ring_found_that_the_gas_passes_through": "our search found none, but can miss a large one", "top_above_the_minima_on_its_two_sides,_at_the_relaxations'_settings_eV": [0.0, 0.04]}}}, "notes_on_the_results": {"doubts": ["The search in cell 1 stopped at its limit, so a lower path is more likely to have been missed there.", "At cell 1's lowest site, the relaxation stopped at its limit, with forces of up to 0.04 eV/Å.", "The search in cell 2 stopped at its limit, so a lower path is more likely to have been missed there."]}, "run_times": ["r²SCAN+rVV10 relaxation and vibrations of the free gas, in VASP (2 atoms): 198 s on 16 vCPUs (AMD EPYC).", "single points in r²SCAN+rVV10, then rev-vdW-DF2, then r²SCAN, then PBE0-D3(BJ), in VASP, 10 runs (2 to 110 atoms): 162 to 11,611 s each on 16 vCPUs (AMD EPYC, Intel Xeon).", "r²SCAN+rVV10 relaxation of the film alone, in VASP, 3 runs (108 atoms): 935 to 4,191 s each on 16 vCPUs (AMD EPYC, Intel Xeon).", "the search for sites and paths with the learned potential PET-MAD-S 1.6, 3 runs (110 atoms): 2,405 to 4,347 s each on 16 vCPUs (AMD EPYC).", "r²SCAN+rVV10 relaxation of the gas at a site, in VASP, 12 runs (110 atoms): 738 to 5,944 s each on 16 vCPUs (AMD EPYC, Intel Xeon).", "r²SCAN+rVV10 search for the saddle at a top, in VASP, 48 runs (110 atoms): 1,572 to 15,540 s each on 16 vCPUs (AMD EPYC, Intel Xeon).", "r²SCAN+rVV10 relaxations from both sides of the highest top, in VASP, 3 runs (110 atoms): 2,425 to 12,030 s each on 16 vCPUs (AMD EPYC, Intel Xeon).", "single points in r²SCAN+rVV10, in VASP, 6 runs (108 atoms): 1,017 to 1,321 s each on 16 vCPUs (AMD EPYC, Intel Xeon).", "r²SCAN+rVV10 vibrations of the gas in the held film, in VASP, 6 runs (110 atoms): 1,089 to 1,705 s each on 16 vCPUs (AMD EPYC, Intel Xeon)."]}